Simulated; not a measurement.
{"formula": "CdPdRh2O6", "space_group": "Cmmm", "property": "optical response and colour of a metal", "method": {"name": "r²SCAN", "program": "dft", "known_error": "In our tests on 21 metals, its reflectance near 633 nm missed the measured one by 4 percentage points in the median, but by 19 to 28 in copper, TiN and AuAl₂, and in an earlier test by 38 in VN."}, "notes": ["The spectrum is that of independent particles, without local fields or spin–orbit coupling. The free electrons' damping isn't calculated, but taken as 0.1 eV. The transitions between bands are smeared by 0.1 eV, and their lifetimes, which would smooth peaks and dips, are left out.", "A reflectance is a flat surface's at normal incidence, and the colour is that of its mirror reflection in daylight. They and ε are means over polarisations. The film is free-standing and has that mean ε, and the sunlight is AM1.5G. The sphere is far smaller than the wavelength, and a value for a range is a mean over photon energy.", "These are the figures of the magnetic order that is given, and can change much with that order. The plasma energy and colour can be far off if the moments are false.", "The lowest plasmon is taken as the first energy at which ε₁ rises through zero with an ε₂ under 2, or under 5 if that zero is sharp. The strongest peak of energy loss can lie far higher. Over 8 eV ε₁ often grazes zero, so the plasmon can be many eV wide, and another zero could have counted. Its energy hasn't been tested against measurement.", "The remaining notes are on the crystal's structure and ground state.", "Without a U, r²SCAN can turn an insulating oxide or halide with moments into a metal.", "r²SCAN can give a metal moments that are too large, or that the real one lacks, and can choose the wrong order."], "caution": "The crystal's structure or ground state is in some doubt; see the notes after the results.", "structure": {"cell": {"a": 7.169, "b": 10.239, "c": 3.105}, "sites": [["Cd", "2a", 0, 0, 0], ["Pd", "2b", 0.5, 0, 0], ["Rh", "4f", 0.25, 0.25, 0.5], ["O", "4j", 0, 0.17, 0.5], ["O", "8p", 0.2027, 0.3692, 0]], "relaxed_in": "r²SCAN", "starting_structure": "a calculated one from the Open Quantum Materials Database"}, "values": {"unscreened_plasma_energy_of_free_electrons_eV": 2.04, "least_unscreened_plasma_energy_over_polarisations_eV": 1.21, "polarisation_of_plasmon_and_onset": "along a", "lowest_plasmon_eV": 8.35, "interband_onset_eV": null, "reflectance_percent": {"450 nm": 33, "550 nm": 33, "633 nm": 26, "650 nm": 25}, "permittivity_at_633_nm": {"ε1": 8.5, "ε2": 3.1}, "interband_ε2": {"0.5 eV": 16, "0.75 eV": 13, "1 eV": 6.8, "1.25 eV": 4.3, "1.5 eV": 3.2, "2 eV": 3.0, "3 eV": 8.0, "5 eV": 7.0}, "colour_CIELAB": {"L*": 63, "a*": -6, "b*": -2, "C*": 6}, "sunlight_absorbed_by_an_opaque_piece_percent": 69, "daylight_through_a_10_nm_film_percent": 51, "width_of_hyperbolic_range_eV": 0.0, "absorption_of_a_small_sphere_in_water_um2_per_um3": {"400 to 700 nm": 9.2, "700 to 1350 nm": 8.2}, "mean_interband_ε2_from_800_to_2500_nm": 8.0}, "ground_state": {"method": "r²SCAN", "program": "dft", "energy_above_hull_meV_per_atom": 0, "magnetic_order": "ferromagnetic"}, "notes_on_the_results": {"notes": ["The free electrons' plasma energy is 2.04 eV (2.4 along a, 1.2 along b and 2.3 along c). The plasmon is given for light polarised along a, where the crystal conducts best. That polarisation's ε₁ first rises through zero at 1.15 eV, but with an ε₂ of 5.7 that is too damped to count as a plasmon. The lowest zero that is sharp, or has little loss, is the plasmon at 8.35 eV.", "Up to 8 eV, the mean ε₂ of the transitions between bands has a local peak of 11 at 3.7 eV. For light polarised along a, the ε₂ of the transitions between bands is already over 1 at 0.3 eV, the lowest energy that is looked at, so no onset is given. A clear window, in which it stays under 1 just above the plasmon, is looked for only where the plasmon lies under 5 eV.", "At 633 nm, depending on the polarisation, it reflects 24% along a, 30% along b and 23% along c, a contrast of 7 points.", "Between 0.5 and 5 eV, a small sphere of it in water absorbs with its most prominent peak at 1.02 eV, where its cross-section for each volume is 12 μm² per μm³ and ε is −1.4 + 7.4i for the polarisation that absorbs most. By 5 eV that cross-section has risen further, to 50. The sphere's plasmon needs ε₁ near −3.5 and a small ε₂.", "From 5.37 eV to 7.50 eV, ε₁ is negative for one polarisation and positive for another, and that is the widest of several such stretches. But to count as hyperbolic it has to be larger in size than ε₂ in both, and no such range is 0.05 eV wide. Within that stretch it comes nearest at 6.24 eV, where ε is −2.3 + 5.3i along a, 1.8 + 4.8i along b and 3.5 + 7.7i along c.", "The remaining notes are on the crystal's structure and ground state.", "The ground state leaves out spin–orbit coupling, which is strong on Rh, and can change or remove the moments, and with them the order and any gap."]}, "run_times": {"this_property": ["r²SCAN single point with independent-particle optics (10 atoms, 768 k-points, 192-point k-mesh for the optics, 108 bands, k·p interpolation between the k-points, spin-polarised): 29 s on 16 vCPUs (AMD EPYC)."]}}